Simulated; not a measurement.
{"formula": "MgZr6O12", "space_group": "R-3", "property": "orbital make-up of the electronic states", "method": {"name": "r²SCAN, with Löwdin's projections of the states", "program": "our DFT code", "known_error": "In our tests on 61 crystals, our DFT code and VASP agreed within 0.05 eV on a centre and 1 point on a share nine times in ten, but another choice of orbitals often changes a share by 10 to 60% of itself, and typically moves a centre by 0.1 eV, or by 0.3 for an early metal's d and 0.7 for a metal's p."}, "notes": ["Our DFT code projects the states on free atoms' orbitals, made orthogonal by Löwdin's method, and our own script averages over energy, so counts and shares are approximate.", "A shell's centre is the mean energy of the middle 80% of its filled states, over all its element's atoms, and its marks are the means around their 10% and 90% points. Its count includes its share of the bonds, so a formally empty shell has one too.", "What a shell has below the lowest energy that is counted, as in the 2s bands of N, O and F, is left out, so its count can be short.", "Energies are from the Fermi level, and states are counted down to −12 eV. A shell may have gaps between its marks, so its centre is a mean and needn't be a level. Weight in a distant band can pull a mark far out, and the centre too.", "Densities of states are of both spins, and are converged to about 5%, except beside narrow peaks and in dips. Those at the Fermi level are averaged over about 0.1 eV, so beside a steep edge they take in its tail.", "The rest of the states lies in shells that aren't named, such as most elements' outer s, or in no orbital, as between the atoms. Most metals' empty p shells aren't projected on, so their neighbours' counts and shares take in part of that weight.", "The remaining notes are on the crystal's structure and ground state.", "Without a U, r²SCAN can turn an insulating oxide or halide with moments into a metal.", "r²SCAN can give a metal moments that are too large, or that the real one lacks, and can choose the wrong order."], "values": {"filled_shells": {"Zr 4d": {"electrons_per_atom": 1.9, "centre_eV": -6.69, "lower_mark_eV": -8.5, "upper_mark_eV": -1.1}, "O 2p": {"electrons_per_atom": 5.0, "centre_eV": -6.46, "lower_mark_eV": -8.2, "upper_mark_eV": -4.9}}, "states_at_the_fermi_level_per_eV_per_atom": 0.2, "mean_states_per_eV_per_atom_in_ranges_from_the_fermi_level": {"−1.5 to 0 eV": 0.07, "−0.3 to 0 eV": 0.3, "0 to 0.3 eV": 0.3, "0 to 1.5 eV": 0.41}, "shares_at_the_fermi_level_percent": {"Zr 4d": 84, "O 2p": 12, "the rest": 4}, "states_at_the_fermi_level_per_eV_per_atom_of_its_element": {"Zr 4d": 0.52, "O 2p": 0.038}}, "structure": {"cell": {"a": 9.444, "c": 8.666}, "sites": [["Mg", "3a", 0, 0, 0], ["Zr", "18f", 0.0525, 0.2652, 0.6516], ["O", "18f", 0.0369, 0.2124, 0.3908], ["O", "18f", 0.0369, 0.2104, 0.8888]], "relaxed_in": "r²SCAN", "starting_structure": "a calculated one from the Alexandria database"}, "ground_state": {"method": "r²SCAN", "program": "our DFT code", "energy_above_hull_meV_per_atom": 66, "magnetic_order": "ferromagnetic"}, "notes_on_the_results": {"notes": ["Within 1.5 eV of the Fermi level the density of states, per eV and atom and averaged over about 0.1 eV, is highest (0.56) at the upper end of that range. Unaveraged, it is under 0.002, as in a gap or a very light band, from about −4.48 to −0.53 eV.", "The remaining notes are on the crystal's structure and ground state.", "The ground state's Fermi level lies about 0.5 eV above a gap of about 4.0 eV, with 2 electrons between them for every 19 atoms."]}, "run_times": {"this_property": ["Our DFT code, r²SCAN single point with density of states (19 atoms, 6×6×6 k-mesh, 11×11×11 k-mesh for the density of states, spin-polarised): 66 s on 16 vCPUs (AMD EPYC)."]}}